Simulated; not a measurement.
{"series": "Core levels of the products of the adsorption of EtSH on hexagonal La₂O₃(0001)", "what_changes": "how the surface is ended", "about": "These values are gathered from the members' own records, and the series may have further members that aren't given here. A pair of members is compared in the methods that have both. The methods disagree on it if two put it in opposite orders, each by more than any stated margin, and it's otherwise too close to tell if one is within that margin. Signs are counted likewise. A percentage is null where the mean size is within the margin. Agreement between methods doesn't show that they're right.", "quantities": [{"quantity": "S 2p3/2 binding energy from the clean face's vacuum level, in eV", "methods_and_checks": ["Plane-wave PAW DFT in VASP 6.6.1, as the difference of total energies with and without a core hole, corrected on a surface for the hole's periodic images. Each functional takes the same structure, which r²SCAN+rVV10 in our DFT code relaxed, mostly from a learned potential's proposal. Each element's binding energies are tied to one measured line, so the functionals' agreement on their size shows little, and it's their changes between members that test them. The runs have a frozen core, and on our test molecules r²SCAN's 2p shifts of Al, Si, P and S were on average 6 to 7% larger than all-electron PySCF's, by up to 0.6 eV, and some metals' were off by as large a share or more. A small shift whose initial- and final-state parts nearly cancel can be off by a larger one. A member with unlike atoms of an element gives the sort that its note names. Unless the quantity names an element, that atom can be of another element from one member to the next, as the one that binds comes first. Outside metals each face has its own zero, its vacuum level, so a change of binding energy between faces includes that of their potentials, and spectra wouldn't show it as it stands. Members can differ in their site and coverage, and their own records have the known errors."], "members": [{"member": "bare hexagonal La₂O₃(0001)", "note": "2p3/2 of S in C2H5S, bonded to C, and to 3 La of the surface; its own record has a doubt; its sort is unchecked against measurements. Its energy was slow to settle, as La₂O₃'s is without a hole too.", "r²SCAN": 165.74, "HSE06": 165.8, "PBEsol": 165.88}, {"member": "hydroxylated hexagonal La₂O₃(0001), with 10.0 OH per nm²", "note": "2p3/2 of S in C2H5S, bonded to C, and to La of the surface; its own record has a doubt; its sort is unchecked against measurements. Its energy was slow to settle, as La₂O₃'s is without a hole too.", "r²SCAN": 164.84, "HSE06": 164.85, "PBEsol": 165.02}], "agreement": {"margin": 0.1, "all methods": {"on_each_member's_sign": {"agree": 2, "disagree": 0}, "on_each_pair's_order": {"agree": 1, "disagree": 0}}, "HSE06 against r²SCAN": {"on_each_member's_sign": {"agree": 2, "disagree": 0}, "on_each_pair's_order": {"agree": 1, "disagree": 0}, "mean_difference": 0.035, "mean_absolute_difference_as_percent_of_the_mean_size": 0.0, "mean_absolute_difference_in_changes_between_members_as_percent_of_their_mean_size": 5.6}, "PBEsol against r²SCAN": {"on_each_member's_sign": {"agree": 2, "disagree": 0}, "on_each_pair's_order": {"agree": 1, "disagree": 0}, "mean_difference": 0.16, "mean_absolute_difference_as_percent_of_the_mean_size": 0.1, "mean_absolute_difference_in_changes_between_members_as_percent_of_their_mean_size": 4.4}}}, {"quantity": "shift from free EtSH's S bonded to H and C, in eV", "methods_and_checks": ["Plane-wave PAW DFT in VASP 6.6.1, as the difference of total energies with and without a core hole, corrected on a surface for the hole's periodic images. Each functional takes the same structure, which r²SCAN+rVV10 in our DFT code relaxed, mostly from a learned potential's proposal. Each element's binding energies are tied to one measured line, so the functionals' agreement on their size shows little, and it's their changes between members that test them. The runs have a frozen core, and on our test molecules r²SCAN's 2p shifts of Al, Si, P and S were on average 6 to 7% larger than all-electron PySCF's, by up to 0.6 eV, and some metals' were off by as large a share or more. A small shift whose initial- and final-state parts nearly cancel can be off by a larger one. A member with unlike atoms of an element gives the sort that its note names. Unless the quantity names an element, that atom can be of another element from one member to the next, as the one that binds comes first. Outside metals each face has its own zero, its vacuum level, so a change of binding energy between faces includes that of their potentials, and spectra wouldn't show it as it stands. Members can differ in their site and coverage, and their own records have the known errors."], "members": [{"member": "bare hexagonal La₂O₃(0001)", "note": "2p3/2 of S in C2H5S, bonded to C, and to 3 La of the surface; counted from free EtSH's S bonded to H and C; its own record has a doubt; its sort is unchecked against measurements. Its energy was slow to settle, as La₂O₃'s is without a hole too.", "r²SCAN": -3.43, "HSE06": -3.39, "PBEsol": -3.34}, {"member": "hydroxylated hexagonal La₂O₃(0001), with 10.0 OH per nm²", "note": "2p3/2 of S in C2H5S, bonded to C, and to La of the surface; counted from free EtSH's S bonded to H and C; its own record has a doubt; its sort is unchecked against measurements. Its energy was slow to settle, as La₂O₃'s is without a hole too.", "r²SCAN": -4.33, "HSE06": -4.34, "PBEsol": -4.2}], "agreement": {"margin": 0.1, "all methods": {"on_each_member's_sign": {"agree": 2, "disagree": 0}, "on_each_pair's_order": {"agree": 1, "disagree": 0}}, "HSE06 against r²SCAN": {"on_each_member's_sign": {"agree": 2, "disagree": 0}, "on_each_pair's_order": {"agree": 1, "disagree": 0}, "mean_difference": 0.015, "mean_absolute_difference_as_percent_of_the_mean_size": 0.6, "mean_absolute_difference_in_changes_between_members_as_percent_of_their_mean_size": 5.6}, "PBEsol against r²SCAN": {"on_each_member's_sign": {"agree": 2, "disagree": 0}, "on_each_pair's_order": {"agree": 1, "disagree": 0}, "mean_difference": 0.11, "mean_absolute_difference_as_percent_of_the_mean_size": 2.8, "mean_absolute_difference_in_changes_between_members_as_percent_of_their_mean_size": 4.4}}}, {"quantity": "C 1s binding energy from the clean face's vacuum level, in eV", "methods_and_checks": ["Plane-wave PAW DFT in VASP 6.6.1, as the difference of total energies with and without a core hole, corrected on a surface for the hole's periodic images. Each functional takes the same structure, which r²SCAN+rVV10 in our DFT code relaxed, mostly from a learned potential's proposal. Each element's binding energies are tied to one measured line, so the functionals' agreement on their size shows little, and it's their changes between members that test them. The runs have a frozen core, and on our test molecules r²SCAN's 2p shifts of Al, Si, P and S were on average 6 to 7% larger than all-electron PySCF's, by up to 0.6 eV, and some metals' were off by as large a share or more. A small shift whose initial- and final-state parts nearly cancel can be off by a larger one. A member with unlike atoms of an element gives the sort that its note names. Unless the quantity names an element, that atom can be of another element from one member to the next, as the one that binds comes first. Outside metals each face has its own zero, its vacuum level, so a change of binding energy between faces includes that of their potentials, and spectra wouldn't show it as it stands. Members can differ in their site and coverage, and their own records have the known errors."], "members": [{"member": "bare hexagonal La₂O₃(0001)", "note": "1s of C in C2H5S, bonded to 2 H, C and S; its own record has a doubt; its sort is unchecked against measurements. Its energy was slow to settle, as La₂O₃'s is without a hole too.", "r²SCAN": 289.5, "HSE06": 289.56, "PBEsol": 289.53}, {"member": "hydroxylated hexagonal La₂O₃(0001), with 10.0 OH per nm²", "note": "1s of C in C2H5S, bonded to 2 H, C and S; its own record has a doubt; its sort is unchecked against measurements. Its energy was slow to settle, as La₂O₃'s is without a hole too.", "r²SCAN": 289.08, "HSE06": 289.09, "PBEsol": 289.09}], "agreement": {"margin": 0.1, "all methods": {"on_each_member's_sign": {"agree": 2, "disagree": 0}, "on_each_pair's_order": {"agree": 1, "disagree": 0}}, "HSE06 against r²SCAN": {"on_each_member's_sign": {"agree": 2, "disagree": 0}, "on_each_pair's_order": {"agree": 1, "disagree": 0}, "mean_difference": 0.035, "mean_absolute_difference_as_percent_of_the_mean_size": 0.0, "mean_absolute_difference_in_changes_between_members_as_percent_of_their_mean_size": 11.9}, "PBEsol against r²SCAN": {"on_each_member's_sign": {"agree": 2, "disagree": 0}, "on_each_pair's_order": {"agree": 1, "disagree": 0}, "mean_difference": 0.02, "mean_absolute_difference_as_percent_of_the_mean_size": 0.0, "mean_absolute_difference_in_changes_between_members_as_percent_of_their_mean_size": 4.8}}}, {"quantity": "shift from free EtSH's C bonded to 2 H, C and S, in eV", "methods_and_checks": ["Plane-wave PAW DFT in VASP 6.6.1, as the difference of total energies with and without a core hole, corrected on a surface for the hole's periodic images. Each functional takes the same structure, which r²SCAN+rVV10 in our DFT code relaxed, mostly from a learned potential's proposal. Each element's binding energies are tied to one measured line, so the functionals' agreement on their size shows little, and it's their changes between members that test them. The runs have a frozen core, and on our test molecules r²SCAN's 2p shifts of Al, Si, P and S were on average 6 to 7% larger than all-electron PySCF's, by up to 0.6 eV, and some metals' were off by as large a share or more. A small shift whose initial- and final-state parts nearly cancel can be off by a larger one. A member with unlike atoms of an element gives the sort that its note names. Unless the quantity names an element, that atom can be of another element from one member to the next, as the one that binds comes first. Outside metals each face has its own zero, its vacuum level, so a change of binding energy between faces includes that of their potentials, and spectra wouldn't show it as it stands. Members can differ in their site and coverage, and their own records have the known errors."], "members": [{"member": "bare hexagonal La₂O₃(0001)", "note": "1s of C in C2H5S, bonded to 2 H, C and S; counted from free EtSH's C bonded to 2 H, C and S; its own record has a doubt; its sort is unchecked against measurements. Its energy was slow to settle, as La₂O₃'s is without a hole too.", "r²SCAN": -2.04, "HSE06": -1.99, "PBEsol": -2.06}, {"member": "hydroxylated hexagonal La₂O₃(0001), with 10.0 OH per nm²", "note": "1s of C in C2H5S, bonded to 2 H, C and S; counted from free EtSH's C bonded to 2 H, C and S; its own record has a doubt; its sort is unchecked against measurements. Its energy was slow to settle, as La₂O₃'s is without a hole too.", "r²SCAN": -2.46, "HSE06": -2.46, "PBEsol": -2.49}], "agreement": {"margin": 0.1, "all methods": {"on_each_member's_sign": {"agree": 2, "disagree": 0}, "on_each_pair's_order": {"agree": 1, "disagree": 0}}, "HSE06 against r²SCAN": {"on_each_member's_sign": {"agree": 2, "disagree": 0}, "on_each_pair's_order": {"agree": 1, "disagree": 0}, "mean_difference": 0.025, "mean_absolute_difference_as_percent_of_the_mean_size": 1.1, "mean_absolute_difference_in_changes_between_members_as_percent_of_their_mean_size": 11.9}, "PBEsol against r²SCAN": {"on_each_member's_sign": {"agree": 2, "disagree": 0}, "on_each_pair's_order": {"agree": 1, "disagree": 0}, "mean_difference": -0.025, "mean_absolute_difference_as_percent_of_the_mean_size": 1.1, "mean_absolute_difference_in_changes_between_members_as_percent_of_their_mean_size": 2.4}}}, {"quantity": "shift from free EtSH's C bonded to 3 H and C, in eV", "methods_and_checks": ["Plane-wave PAW DFT in VASP 6.6.1, as the difference of total energies with and without a core hole, corrected on a surface for the hole's periodic images. Each functional takes the same structure, which r²SCAN+rVV10 in our DFT code relaxed, mostly from a learned potential's proposal. Each element's binding energies are tied to one measured line, so the functionals' agreement on their size shows little, and it's their changes between members that test them. The runs have a frozen core, and on our test molecules r²SCAN's 2p shifts of Al, Si, P and S were on average 6 to 7% larger than all-electron PySCF's, by up to 0.6 eV, and some metals' were off by as large a share or more. A small shift whose initial- and final-state parts nearly cancel can be off by a larger one. A member with unlike atoms of an element gives the sort that its note names. Unless the quantity names an element, that atom can be of another element from one member to the next, as the one that binds comes first. Outside metals each face has its own zero, its vacuum level, so a change of binding energy between faces includes that of their potentials, and spectra wouldn't show it as it stands. Members can differ in their site and coverage, and their own records have the known errors."], "members": [{"member": "bare hexagonal La₂O₃(0001)", "note": "1s of C in C2H5S, bonded to 3 H and C; counted from free EtSH's C bonded to 3 H and C; its own record has a doubt; its sort is unchecked against measurements. Its energy was slow to settle, as La₂O₃'s is without a hole too.", "r²SCAN": -1.44, "HSE06": -1.4, "PBEsol": -1.47}, {"member": "hydroxylated hexagonal La₂O₃(0001), with 10.0 OH per nm²", "note": "1s of C in C2H5S, bonded to 3 H and C; counted from free EtSH's C bonded to 3 H and C; its own record has a doubt; its sort is unchecked against measurements. Its energy was slow to settle, as La₂O₃'s is without a hole too.", "r²SCAN": -2.09, "HSE06": -2.07, "PBEsol": -2.15}], "agreement": {"margin": 0.1, "all methods": {"on_each_member's_sign": {"agree": 2, "disagree": 0}, "on_each_pair's_order": {"agree": 1, "disagree": 0}}, "HSE06 against r²SCAN": {"on_each_member's_sign": {"agree": 2, "disagree": 0}, "on_each_pair's_order": {"agree": 1, "disagree": 0}, "mean_difference": 0.03, "mean_absolute_difference_as_percent_of_the_mean_size": 1.7, "mean_absolute_difference_in_changes_between_members_as_percent_of_their_mean_size": 3.1}, "PBEsol against r²SCAN": {"on_each_member's_sign": {"agree": 2, "disagree": 0}, "on_each_pair's_order": {"agree": 1, "disagree": 0}, "mean_difference": -0.045, "mean_absolute_difference_as_percent_of_the_mean_size": 2.5, "mean_absolute_difference_in_changes_between_members_as_percent_of_their_mean_size": 4.6}}}, {"quantity": "shift from the substrate's own line, of a surface atom that the species has changed, in eV", "methods_and_checks": ["Plane-wave PAW DFT in VASP 6.6.1, as the difference of total energies with and without a core hole, corrected on a surface for the hole's periodic images. Each functional takes the same structure, which r²SCAN+rVV10 in our DFT code relaxed, mostly from a learned potential's proposal. Each element's binding energies are tied to one measured line, so the functionals' agreement on their size shows little, and it's their changes between members that test them. The runs have a frozen core, and on our test molecules r²SCAN's 2p shifts of Al, Si, P and S were on average 6 to 7% larger than all-electron PySCF's, by up to 0.6 eV, and some metals' were off by as large a share or more. A small shift whose initial- and final-state parts nearly cancel can be off by a larger one. A member with unlike atoms of an element gives the sort that its note names. Unless the quantity names an element, that atom can be of another element from one member to the next, as the one that binds comes first. Outside metals each face has its own zero, its vacuum level, so a change of binding energy between faces includes that of their potentials, and spectra wouldn't show it as it stands. Members can differ in their site and coverage, and their own records have the known errors."], "members": [{"member": "bare hexagonal La₂O₃(0001)", "note": "1s of surface O bonded to H and 3 La; its own record has a doubt; its sort is unchecked against measurements. Its energy was slow to settle, as La₂O₃'s is without a hole too.", "r²SCAN": 2.92, "HSE06": 3.0, "PBEsol": 2.65}, {"member": "hydroxylated hexagonal La₂O₃(0001), with 10.0 OH per nm²", "note": "1s of surface O bonded to 2 H and 2 La; its own record has a doubt; its sort is unchecked against measurements. Its energy was slow to settle, as La₂O₃'s is without a hole too.", "r²SCAN": 3.9, "HSE06": 3.96, "PBEsol": 3.57}], "agreement": {"margin": 0.1, "all methods": {"on_each_member's_sign": {"agree": 2, "disagree": 0}, "on_each_pair's_order": {"agree": 1, "disagree": 0}}, "HSE06 against r²SCAN": {"on_each_member's_sign": {"agree": 2, "disagree": 0}, "on_each_pair's_order": {"agree": 1, "disagree": 0}, "mean_difference": 0.07, "mean_absolute_difference_as_percent_of_the_mean_size": 2.1, "mean_absolute_difference_in_changes_between_members_as_percent_of_their_mean_size": 2.0}, "PBEsol against r²SCAN": {"on_each_member's_sign": {"agree": 2, "disagree": 0}, "on_each_pair's_order": {"agree": 1, "disagree": 0}, "mean_difference": -0.3, "mean_absolute_difference_as_percent_of_the_mean_size": 8.8, "mean_absolute_difference_in_changes_between_members_as_percent_of_their_mean_size": 6.1}}}]}